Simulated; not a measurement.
{"title": "Later ligand exchange, on amorphous SiO₂ with 4.1 OH per nm²: first SiH₂I₂ binds at O–H and loses I as HI; and in this step the grafted group loses I as HI to another O–H", "sort": "later ligand exchange", "process": "Steps of this sort occur in a precursor's half-cycle of atomic layer deposition. These molecules and this surface are one of many combinations that were calculated for comparison, and need not be a working process.", "equation": "O–H* + O–SiH₂I* → (O)₂SiH₂* + HI", "notation": "A star marks what is bound to the surface. The atoms before a grafted atom count the surface's hydrogens that its ligands have taken, and it may be bonded to more.", "surface": "amorphous SiO₂ with 4.1 OH per nm², carrying the product of O–H* + SiH₂I₂ → O–SiH₂I* + HI. Its Si atom is bonded to one O of the face's own", "molecules": ["SiH₂I₂, diiodosilane", "HI, hydrogen iodide"], "series": [{"series": "on several surfaces: first SiH₂I₂ binds at X–H and loses I as HI; and in this step the grafted group loses I as HI to another X–H", "what_changes": "the surface", "here": "amorphous SiO₂ with 4.1 OH per nm²"}, {"series": "on amorphous SiO₂ with 4.1 OH per nm²: first SiH₂L₂ binds at O–H and loses L as HL; and in this step the grafted group loses L as HL to another O–H", "what_changes": "the ligand L", "here": "I"}, {"series": "on amorphous SiO₂ with 4.1 OH per nm²: first a precursor of Si binds at O–H and loses I as HI; and in this step the grafted group loses I as HI to another O–H", "what_changes": "the rest of the precursor", "here": "SiH₂I₂"}, {"series": "on amorphous SiO₂ with 4.1 OH per nm²: SiH₂I₂ loses one I after another, the first as it arrives from the gas", "what_changes": "the number of ligands already lost", "here": 1}], "method": {"slab": "The slab was cut from a glass that the learned potential PET-MAD-S 1.6 quenched from the melt, and that r²SCAN+rVV10 relaxed to zero stress. Its lower part is held, and the cut bonds there are capped with H or OH. That potential chose which silanols to condense, and annealed the top, and r²SCAN+rVV10 then chose among several forms. This is one patch of 1.5 nm² of one glass, whose sites differ from each other and from other patches'. It has strained small rings, and hollows about 5 Å deep. The first exchange was kept to silanols with another Si's within 3.2 Å, so that a second is in reach. For this record DFT relaxed all but the 34 held atoms of the slab's 104 (Si₃₀H₁₃O₆₀I), in a periodic cell of 12.05 by 12.04 Å at 91° (1.45 nm²) that is 25 Å high.", "dft": "Plane-wave PAW DFT in our DFT code, with a cutoff of 540 eV (around which the plane waves fade out), the Γ point alone, Gaussian smearing of 0.01 eV and a dipole correction. Each gas is one molecule in a box, at the same cutoff. Structures were converged on r²SCAN+rVV10's own forces, to 0.03 eV/Å unless a doubt says otherwise, by our optimiser, in which a learned potential only chooses the next point. Each energy is then a single point with a search for lower electronic states, magnetic ones included. The values in HSE06-D3(BJ), rev-vdW-DF2, RPBE and ωB97M-V are such single points on r²SCAN+rVV10's structures, and not those methods' own minima or saddles. RPBE has no dispersion term, so can put a state that dispersion binds, as it does a large adsorbed molecule, far too high.", "search": "Paths were searched with the potential PET-MAD (PET-MAD-S 1.6, learned from r²SCAN without spin), with D3(BJ) added. From 6 choices of reacting atoms it relaxed 216 poses with the bonds half made, tried to climb from 34 of them to saddles, and drove the bonds from 20 other starts, and found 24 paths, repeats included. The choices were of these sorts: at an OH bonded to one Si, with that group's own hydrogen; at an OH bonded to one Si, whose proton is passed on by an OH bonded to one Si. A second learned potential made 166 further searches for saddles. The path that is given began as the second potential's proposal. 5 of the lowest paths were then tried in DFT. The record gives one that runs downhill from the gas if there is one, and otherwise the lowest, preferring those without side reactions. Each saddle has a negative curvature in DFT, and was followed down on both sides. A lower path, or another reaction altogether, may exist.", "clusters": "A value “on a cluster” is the slab's in ωB97M-V, plus the named method's less ωB97M-V's on H11IO3Si3, which is cut from each structure around the reacting atoms, with H on its 7 cut bonds. A gas is its own cluster. Those runs are our DFT code's, all-electron and scalar-relativistic, with the functionals in x2c-TZVPPall with added diffuse functions, and with no counterpoise correction. CCSD(T) is on restricted Hartree–Fock orbitals, with a frozen core and frozen natural orbitals, in x2c-TZVPPall, and MP2 adds the step to x2c-QZVPPall with diffuse functions, without extrapolating. Whatever the cluster leaves out, such as most of a molecule's binding by dispersion, stays the hybrid's. As a test of the cut, the change from r²SCAN+rVV10 to ωB97M-V in the barrier differs by 0.02 eV between cluster and slab, or 3% of that value.", "zero_point_terms": "They are harmonic, from the vibrations of 11 atoms at and around the reacting bonds, with all the others held. Each is for r²SCAN+rVV10's own states, and needn't suit a method whose value is between others.", "warnings": "The optimiser's points go through the program's interface for dynamics, which can warn of a trajectory's energy whenever the search jumps to an unrelated structure. A real change of electronic state at a given structure shows against its single point, and is then listed as a doubt."}, "known_errors": ["This sort of step missed our check against measurements. Against 4 measured apparent activation energies, of silanes with silica's OH and of water with Al–CH₃, with zero-point terms added, r²SCAN+rVV10 was off by 0.27 eV on average (31% of their mean size), and too low in 2. On the same structures the error was 0.26 eV (30%) in HSE06-D3(BJ), 0.28 eV (33%) in rev-vdW-DF2, 0.48 eV (56%) in RPBE. Of 5 differences over 0.3 eV between those cases, r²SCAN+rVV10 had the right sign in 3, and was off by 0.45 eV (55%) on average. One reference was measured in supercritical CO₂, and one is our slope through two measured rates. No barrier of a metal precursor, or on a nitride, was checked. As a rough test of energies, one molecule's ligand exchanges in r²SCAN+rVV10 released this share of a whole cycle's measured heat, which includes the film's condensation: 72% for Al₂O₃.", "In 97 random steps of this kind, searched with one potential, a second search with twice the tries found a path more than 0.1 eV lower, or one with no barrier, in 16, where barriers averaged 0.9 eV. Three slower ones hadn't ended, and neither search can find a mechanism that wasn't among its routes.", "On our structures, mostly of non-metals, VASP's single points repeated 133 of r²SCAN+rVV10's barriers to 0.008 eV on average (1% of their mean size), and 159 reaction energies to 0.012 eV (1%). A finer k-mesh moved such values by under 0.01 eV on average (under 1%), and by 0.17 eV at most.", "Energies are electronic ones, extrapolated to no smearing, with no zero-point, thermal or entropy terms and no spin–orbit coupling. They hold for this slab and coverage, and the slab's size wasn't varied for this case."], "reacting_bonds": {"site_and_mechanism": "at an OH bonded to one Si, whose proton is passed on by an OH bonded to one Si", "bonds_to_form": ["H99–I104", "Si101–O96", "H97–O98"], "bonds_to_break": ["O98–H99", "Si101–I104", "O96–H97"]}, "outcome": "One saddle was found on the path.", "values": [{"quantity": "barrier", "definition": "The energy of the saddle less that of the surface before the step.", "eV": {"r²SCAN+rVV10": 0.71, "CCSD(T) on a cluster": 0.88, "HSE06-D3(BJ)": 0.73, "rev-vdW-DF2": 0.69, "RPBE": 0.88, "ωB97M-V": 0.82}, "agreement": "The slab's 4 methods with dispersion span 0.13 eV, or 18% of r²SCAN+rVV10's value.", "zero_point_term_to_add_eV": {"r²SCAN+rVV10": 0.02}}, {"quantity": "reverse barrier", "definition": "The energy of the saddle less that of the path's end.", "eV": {"r²SCAN+rVV10": 0.8, "CCSD(T) on a cluster": 1.06, "HSE06-D3(BJ)": 0.76, "rev-vdW-DF2": 0.8, "RPBE": 0.88, "ωB97M-V": 0.93}, "agreement": "The slab's 4 methods with dispersion span 0.17 eV, or 21% of r²SCAN+rVV10's value.", "zero_point_term_to_add_eV": {"r²SCAN+rVV10": 0.1}}, {"quantity": "reaction energy", "definition": "The energy of the products apart less that of the surface before the step. It's negative where the step releases energy. The surface after was relaxed from this path's end, and may not be in its lowest form.", "eV": {"r²SCAN+rVV10": 0.21, "CCSD(T) on a cluster": 0.08, "HSE06-D3(BJ)": 0.31, "rev-vdW-DF2": 0.16, "RPBE": 0.0, "ωB97M-V": 0.16}, "agreement": "The slab's 4 methods with dispersion agree on the sign, and span 0.15 eV, or 71% of r²SCAN+rVV10's value.", "zero_point_term_to_add_eV": {"r²SCAN+rVV10": -0.13}}, {"quantity": "reaction energy before anything leaves", "definition": "The energy of the path's end less that of the surface before the step.", "eV": {"r²SCAN+rVV10": -0.09, "CCSD(T) on a cluster": -0.18, "HSE06-D3(BJ)": -0.03, "rev-vdW-DF2": -0.11, "RPBE": 0.01, "ωB97M-V": -0.11}, "agreement": "The slab's 4 methods with dispersion agree on the sign, and span 0.08 eV.", "zero_point_term_to_add_eV": {"r²SCAN+rVV10": -0.08}}, {"quantity": "desorption energy of what leaves", "definition": "The energy of the products apart less that of the path's end. It includes the surface's relaxation afterwards, and no barrier to it was searched for.", "eV": {"r²SCAN+rVV10": 0.3, "CCSD(T) on a cluster": 0.26, "HSE06-D3(BJ)": 0.34, "rev-vdW-DF2": 0.27, "RPBE": -0.01, "ωB97M-V": 0.26}, "agreement": "The slab's 4 methods with dispersion agree on the sign, and span 0.08 eV, or 27% of r²SCAN+rVV10's value.", "zero_point_term_to_add_eV": {"r²SCAN+rVV10": -0.05}}], "rate_constants": {"about": "log₁₀ of rates in s⁻¹ over one saddle at one site, by harmonic transition-state theory. Each takes its method's energies, and r²SCAN+rVV10's quantum vibrations of the atoms that the zero-point terms cover, with those under 50 cm⁻¹ raised to that. The spread is that of the methods with dispersion. It isn't the whole error, since tunnelling, other paths, anharmonic motion and the other atoms' entropy are left out. None is given where a barrier is too low for the theory, or from a molecule that the method binds by under 3kT. They haven't been checked against measurements, and aren't rates of growth or etching.", "tables": [{"of": "From the surface before the step over the saddle.", "rates": [{"celsius": 100, "log10_per_second": {"r²SCAN+rVV10": 1.7, "CCSD(T) on a cluster": -0.6, "HSE06-D3(BJ)": 1.4, "rev-vdW-DF2": 2.0, "RPBE": -0.7, "ωB97M-V": 0.2}, "spread_in_decades": 2.6}, {"celsius": 200, "log10_per_second": {"r²SCAN+rVV10": 3.6, "CCSD(T) on a cluster": 1.8, "HSE06-D3(BJ)": 3.4, "rev-vdW-DF2": 3.9, "RPBE": 1.8, "ωB97M-V": 2.5}, "spread_in_decades": 2.1}, {"celsius": 300, "log10_per_second": {"r²SCAN+rVV10": 4.9, "CCSD(T) on a cluster": 3.4, "HSE06-D3(BJ)": 4.7, "rev-vdW-DF2": 5.1, "RPBE": 3.3, "ωB97M-V": 3.9}, "spread_in_decades": 1.7}, {"celsius": 400, "log10_per_second": {"r²SCAN+rVV10": 5.8, "CCSD(T) on a cluster": 4.5, "HSE06-D3(BJ)": 5.6, "rev-vdW-DF2": 5.9, "RPBE": 4.4, "ωB97M-V": 4.9}, "spread_in_decades": 1.4}]}, {"of": "Backwards from the path's end over the saddle. The molecule can desorb instead, so this doesn't rank gases by how readily they react.", "rates": [{"celsius": 100, "log10_per_second": {"r²SCAN+rVV10": -0.6, "CCSD(T) on a cluster": -4.1, "HSE06-D3(BJ)": -0.1, "rev-vdW-DF2": -0.6, "RPBE": null, "ωB97M-V": -2.3}, "spread_in_decades": 4.0}, {"celsius": 200, "log10_per_second": {"r²SCAN+rVV10": 1.9, "CCSD(T) on a cluster": -0.9, "HSE06-D3(BJ)": 2.3, "rev-vdW-DF2": 1.9, "RPBE": null, "ωB97M-V": 0.5}, "spread_in_decades": 3.2}, {"celsius": 300, "log10_per_second": {"r²SCAN+rVV10": 3.5, "CCSD(T) on a cluster": 1.2, "HSE06-D3(BJ)": 3.8, "rev-vdW-DF2": 3.5, "RPBE": null, "ωB97M-V": 2.3}, "spread_in_decades": 2.6}, {"celsius": 400, "log10_per_second": {"r²SCAN+rVV10": 4.6, "CCSD(T) on a cluster": 2.6, "HSE06-D3(BJ)": 4.9, "rev-vdW-DF2": 4.6, "RPBE": null, "ωB97M-V": 3.6}, "spread_in_decades": 2.3}]}]}, "notes": ["A separate search over sites and conformers found no product of this equation alone that lies more than 0.05 eV below this path's."], "states": {"about": "All of these are r²SCAN+rVV10's, unless a key names another method. An atom's number is its place in the cell, and a bonded neighbour is any atom within about 1.3 times the sum of the covalent radii, which at a saddle can be a mere contact. Energies count from the surface before the step, with any arriving gas far away. An imaginary wavenumber is from DFT's curvature along a direction that the optimiser's model gave, so its size is a lower limit. Stiff vibrations are the harmonic ones above 1300 cm⁻¹, of the atoms around the reacting bonds alone. A slab's gap and edges are those of the whole thin slab at its k-points, surface states and underside included, so they aren't the material's own. Where a molecule has no bound empty level, its LUMO is a state of its box. The dipole is the whole cell's, and is positive where its positive end is on top.", "in_order": [{"state": "the surface before the step", "is": "a minimum", "energy_eV": 0.0, "lengths_Å": {"H99–I104": 5.72, "Si101–O96": 2.7, "H97–O98": 1.72, "O98–H99": 0.96, "Si101–I104": 2.48, "O96–H97": 0.97}, "stiff_vibrations_per_cm": [2275, 2297, 3562, 3878], "bonded_neighbours_Å": {"O96": "H97 0.97, Si72 1.61", "H97": "O96 0.97", "O98": "H99 0.96, Si74 1.63", "H99": "O98 0.96", "Si101": "H102 1.47, H103 1.47, O100 1.62, I104 2.48", "I104": "Si101 2.48"}, "bader_charges_e": {"O96": -1.5, "H97": 0.66, "O98": -1.43, "H99": 0.62, "Si101": 2.87, "I104": -0.63}, "gap_eV": {"r²SCAN+rVV10": 5.24, "HSE06-D3(BJ)": 5.9}, "band_edges_from_the_vacuum_eV": {"r²SCAN+rVV10": {"highest_filled": -7.04, "lowest_empty": -1.81}, "HSE06-D3(BJ)": {"highest_filled": -7.5, "lowest_empty": -1.59}}, "dipole_e_Å": -0.42}, {"state": "the path's start", "is": "a minimum", "energy_eV": 0.0, "lengths_Å": {"H99–I104": 5.72, "Si101–O96": 2.71, "H97–O98": 1.71, "O98–H99": 0.96, "Si101–I104": 2.48, "O96–H97": 0.97}}, {"state": "the saddle", "is": "a saddle", "energy_eV": 0.71, "lengths_Å": {"H99–I104": 2.52, "Si101–O96": 1.88, "H97–O98": 1.55, "O98–H99": 0.99, "Si101–I104": 2.87, "O96–H97": 1.02}, "angles_deg": {"O98–H99–I104": 155, "Si101–I104–H99": 66, "I104–Si101–O96": 119, "H97–O96–Si101": 105, "H99–O98–H97": 109, "O96–H97–O98": 156}, "imaginary_wavenumber_per_cm": 27, "stiff_vibrations_per_cm": [2247, 2317, 2747, 3295], "bonded_neighbours_Å": {"O96": "H97 1.02, Si72 1.67, Si101 1.88", "H97": "O96 1.02", "O98": "H99 0.99, Si74 1.63", "H99": "O98 0.99", "Si101": "H103 1.47, H102 1.47, O100 1.65, O96 1.88, I104 2.87", "I104": "Si101 2.87"}, "bader_charges_e": {"O96": -1.57, "H97": 0.68, "O98": -1.46, "H99": 0.61, "Si101": 2.9, "I104": -0.59}, "gap_eV": {"r²SCAN+rVV10": 4.19, "HSE06-D3(BJ)": 4.82}, "dipole_e_Å": -1.06}, {"state": "the path's end", "is": "a minimum", "energy_eV": -0.09, "lengths_Å": {"H99–I104": 1.63, "Si101–O96": 1.66, "H97–O98": 0.97, "O98–H99": 1.99, "Si101–I104": 4.26, "O96–H97": 1.84}, "stiff_vibrations_per_cm": [2117, 2272, 2325, 3625], "bonded_neighbours_Å": {"O96": "Si72 1.63, Si101 1.66", "H97": "O98 0.97", "O98": "H97 0.97, Si74 1.62", "H99": "I104 1.63", "Si101": "H102 1.47, H103 1.47, O100 1.63, O96 1.66", "I104": "H99 1.63"}, "bader_charges_e": {"O96": -1.68, "H97": 0.64, "O98": -1.46, "H99": 0.04, "Si101": 3.09, "I104": -0.02}, "gap_eV": {"r²SCAN+rVV10": 5.33, "HSE06-D3(BJ)": 6.04}, "dipole_e_Å": -0.54}, {"state": "the surface after the step", "is": "a minimum", "lengths_Å": {"Si101–O96": 1.65, "H97–O98": 0.97, "O96–H97": 1.92}, "stiff_vibrations_per_cm": [2279, 2297, 3734], "bonded_neighbours_Å": {"O96": "Si72 1.63, Si101 1.65", "H97": "O98 0.97", "O98": "H97 0.97, Si74 1.61", "Si101": "H103 1.47, H102 1.47, O100 1.63, O96 1.65"}, "bader_charges_e": {"O96": -1.68, "H97": 0.64, "O98": -1.46, "Si101": 3.1}, "gap_eV": {"r²SCAN+rVV10": 6.45, "HSE06-D3(BJ)": 7.41}, "band_edges_from_the_vacuum_eV": {"r²SCAN+rVV10": {"highest_filled": -8.34, "lowest_empty": -1.89}, "HSE06-D3(BJ)": {"highest_filled": -9.08, "lowest_empty": -1.68}}, "dipole_e_Å": -0.51}, {"state": "the leaving gas", "is": "a molecule of HI", "lengths_Å": {"H99–I104": 1.61}, "stiff_vibrations_per_cm": [2319], "bonded_neighbours_Å": {"H99": "I104 1.61", "I104": "H99 1.61"}, "bader_charges_e": {"H99": -0.06, "I104": 0.06}, "homo_lumo_gap_eV": {"r²SCAN+rVV10": 5.62, "HSE06-D3(BJ)": 6.2}}]}, "structures": {"about": "Positions in Å of the reacting groups and the atoms that hold them, with the vacuum along +z. The slab is periodic in its plane, so two bonded atoms may be printed a cell apart. The minima and saddles are r²SCAN+rVV10's.", "the path's start": "Si72 8.23 6.42 14.72; Si74 7.42 1.81 14.84; O96 8.46 5.09 15.60; H97 7.80 4.40 15.79; O98 7.23 2.82 16.10; H99 7.11 2.44 16.98; O100 11.33 5.34 15.80; Si101 10.73 4.26 16.84; H102 10.07 3.12 16.18; H103 9.95 4.86 17.93; I104 12.70 3.21 17.90", "the saddle": "Si72 8.25 6.49 14.70; Si74 7.40 1.83 14.82; O96 8.45 5.09 15.59; H97 7.80 4.31 15.65; O98 7.31 2.89 16.05; H99 7.76 2.63 16.89; O100 11.21 5.36 15.85; Si101 9.98 4.51 16.52; H102 10.03 3.30 15.69; H103 9.65 5.31 17.71; I104 9.71 2.42 18.46", "the path's end": "Si72 8.27 6.47 14.70; Si74 7.38 1.84 14.84; O96 8.51 5.11 15.58; H97 7.36 3.73 16.00; O98 7.25 2.78 16.16; H99 8.14 1.93 17.72; O100 11.13 5.43 15.85; Si101 9.86 4.57 16.38; H102 10.07 3.15 16.04; H103 9.67 4.77 17.83; I104 9.09 1.11 18.75"}, "run_times": ["search for the lowest product with the learned potential PET-MAD and D3(BJ), 2 runs (104 to 106 atoms): 894 to 1,026 s each on 16 vCPUs (AMD EPYC).", "first guesses at the step's saddles with the learned potential PET-MAD and D3(BJ), 2 runs (104 to 106 atoms): 591 to 825 s each on 16 vCPUs (AMD EPYC).", "relaxations with a learned potential, and not DFT, 2 runs (102 to 104 atoms): 21 to 63 s each on one shared H100.", "checks of the proposed structures with the learned potential PET-MAD and D3(BJ), 3 runs (104 to 106 atoms): 42 to 114 s each on 8 vCPUs (AMD EPYC, Intel Xeon).", "r²SCAN+rVV10 relaxation in our DFT code, with the learned potential PET-MAD choosing the steps, 11 runs (101 to 104 atoms): 40 to 87 s each on 16 vCPUs (AMD EPYC).", "r²SCAN+rVV10 single point in our DFT code, with a search for lower electronic states, 14 runs (101 to 104 atoms): 40 to 90 s each on 16 vCPUs (AMD EPYC).", "r²SCAN+rVV10 relaxation of a molecule in our DFT code, with the learned potential PET-MAD choosing the steps, 2 runs (2 to 5 atoms): 15 to 23 s each on 8 vCPUs (AMD EPYC, Intel Xeon).", "r²SCAN+rVV10 single point of a molecule in our DFT code, with a search for lower electronic states, 2 runs (2 to 5 atoms): 17 to 26 s each on 8 vCPUs (AMD EPYC).", "search for the step's paths with the learned potential PET-MAD and D3(BJ) (104 atoms): 4,609 s on 16 vCPUs (AMD EPYC).", "searches for saddles and their ends with a learned potential, and not DFT, 3 runs (104 atoms): 20 to 108 s each on one shared H100.", "turning groups about their bonds, with no energies: 3 s on 4 vCPUs (AMD EPYC).", "r²SCAN+rVV10 search for saddles and their ends in our DFT code, with the learned potential PET-MAD choosing the steps (104 atoms): 8,162 s on 16 vCPUs (AMD EPYC).", "rev-vdW-DF2 single point of a molecule in our DFT code, with a search for lower electronic states (2 atoms): 19 s on 8 vCPUs (AMD EPYC).", "RPBE single point of a molecule in our DFT code, with a search for lower electronic states (2 atoms): 12 s on 8 vCPUs (AMD EPYC).", "HSE06-D3(BJ) single point of a molecule in our DFT code, with a search for lower electronic states (2 atoms): 11 s on 8 vCPUs (AMD EPYC).", "ωB97M-V single point of a molecule in our DFT code, with a search for lower electronic states (2 atoms): 34 s on 8 vCPUs (AMD EPYC).", "rev-vdW-DF2 single point in our DFT code, with a search for lower electronic states (104 atoms): 68 s on 16 vCPUs (Intel Xeon).", "RPBE single point in our DFT code, with a search for lower electronic states (104 atoms): 30 s on 16 vCPUs (AMD EPYC).", "HSE06-D3(BJ) single point in our DFT code, with a search for lower electronic states (104 atoms): 14 s on one H200.", "ωB97M-V single point in our DFT code, with a search for lower electronic states (104 atoms): 23 s on one H200.", "rev-vdW-DF2 single points on 3 structures in our DFT code, with a search for lower electronic states (104 atoms): 189 s on 16 vCPUs (AMD EPYC).", "RPBE single points on 3 structures in our DFT code, with a search for lower electronic states (104 atoms): 91 s on 16 vCPUs (AMD EPYC).", "HSE06-D3(BJ) single points on 3 structures in our DFT code, with a search for lower electronic states (104 atoms): 40 s on one H200.", "ωB97M-V single points on 3 structures in our DFT code, with a search for lower electronic states (104 atoms): 84 s on one H200.", "r²SCAN+rVV10 force constants by finite differences in our DFT code, 4 runs (102 to 104 atoms): 355 to 624 s each on 16 vCPUs (AMD EPYC).", "r²SCAN+rVV10 force constants by finite differences in our DFT code (2 atoms): 44 s on 8 vCPUs (AMD EPYC).", "single points of a molecule or a capped cluster in HSE06-D3(BJ), ωB97M-V, r²SCAN+rVV10, in a triple-zeta basis, in our DFT code, 5 runs (2 to 18 atoms): 4 to 17 s each on 8 vCPUs (AMD EPYC).", "CCSD(T) of a molecule or a capped cluster in a triple-zeta basis, with MP2 in a quadruple-zeta one, in our DFT code, 4 runs (16 to 18 atoms): 40 to 77 s each on 16 vCPUs (AMD EPYC).", "CCSD(T) of a molecule or a capped cluster in a triple-zeta basis, with MP2 in a quadruple-zeta one, in our DFT code (2 atoms): 6 s on 8 vCPUs (AMD EPYC)."]}